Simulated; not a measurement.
{"formula": "Na3LiU2Te6", "space_group": "C2/m", "property": "effective masses", "method": {"name": "r²SCAN+rVV10 without spin–orbit coupling or phonons, as the bare bands' conductivity masses, averaged over each edge's carriers at 300 K", "program": "The DFT code and BoltzTraP2 26.3.1"}, "notes": ["A carrier's mass is the harmonic mean over directions.", "The distance to the next band is the least at one k-point, among the states within 0.1 eV of the edge.", "The moments are held in their order, which a real crystal may have lost at 300 K. Another order, even of nearly the same energy, can halve or double a heavy mass.", "In reality an actinide's 5f bands are much changed by spin–orbit coupling and by correlation, which are left out, so the figures for any edge that is made of them are only a rough guide.", "The remaining notes are on the crystal's structure and ground state.", "A partly filled 5f shell has several states in r²SCAN, and a calculation can end in one that is up to 0.1 eV per atom above the lowest, with another gap and another ranking of the magnetic orders.", "The ground state's moments on uranium are the spins alone, without the orbital moments that spin–orbit coupling brings. The real moments on uranium, and their order, may be quite different, or they may vanish.", "r²SCAN+rVV10 can choose the wrong magnetic order, or give one to a crystal that really has none."], "caution": "Some of these results are doubtful; see the notes after them.", "values": {"electron_mass_mₑ": 3.4, "electron_masses_by_direction_mₑ": {"along a": 1.4, "along b": 9.4, "normal to the ab plane": 36}, "electron_density_of_states_mass_mₑ": 6.1, "effective_density_of_conduction_states_at_300_K_per_cm3": 3.8e+20, "distance_to_the_next_conduction_band_of_its_spin_eV": 0.0, "hole_mass_mₑ": 6.8, "hole_masses_by_direction_mₑ": {"at 2° from a": 3.4, "along b": 8.3, "at 2° from the normal to the ab plane": 39}, "hole_density_of_states_mass_mₑ": 7.4, "effective_density_of_valence_states_at_300_K_per_cm3": 5e+20, "distance_to_the_next_valence_band_of_its_spin_eV": 0.0}, "structure": {"cell": {"a": 7.616, "b": 13.259, "c": 7.798, "beta": 109.08}, "sites": [["Na", "2a", 0, 0, 0], ["Na", "4g", 0, 0.3342, 0], ["Li", "2d", 0, 0.5, 0.5], ["U", "4h", 0, 0.1668, 0.5], ["Te", "4i", 0.2399, 0, 0.7363], ["Te", "8j", 0.2468, 0.3314, 0.7325]], "relaxed_in": "r²SCAN+rVV10", "starting_structure": "a calculated one from the Alexandria database"}, "ground_state": {"method": "r²SCAN+rVV10", "program": "dft", "energy_above_hull_meV_per_atom": 11, "magnetic_order": "antiferromagnetic"}, "notes_on_the_results": {"notes": ["The gap of these bands, 0.35 eV, is well under HSE06's, 1.56, so their edges may be other states than the real ones, or have other shapes.", "The magnetic cell is twice as large as the crystal's primitive cell. That folds the bands, so the next band can be the same one, brought from another wavevector.", "The remaining notes are on the crystal's structure and ground state.", "The ground state's band edges weren't searched for again with spin–orbit coupling, so its gap with that may be too wide.", "In r²SCAN+rVV10, a gap as narrow as this crystal's is often half the real one, or less."], "on_the_method": {"known_error": "We have no test on magnets or on bands as narrow as its electrons' and holes', whose masses depend strongly on the functional, and whose real carriers often hop as small polarons."}}, "run_times": {"this_property": ["r²SCAN+rVV10 single point with band energies, 6 runs (24 atoms, 60 k-points, spin-polarised): from 42 s (bands at 2 k-points) to 8.2 min (bands at 320 k-points) on 16 vCPUs (Intel Xeon), summing to 27 min.", "BoltzTraP2, band interpolation and Boltzmann transport (24 atoms, 12 bands, 428 irreducible k-points): 5 s on 4 vCPUs (Intel Xeon).", "Together these used 7.1 vCPU-hours."]}}